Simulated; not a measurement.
{"formula": "CuGa2O4", "space_group": "Imma", "property": "infrared spectrum", "method": {"name": "r²SCAN, from the harmonic vibrations at Γ and the Born charges, with those charges from Berry phases, and with the electronic permittivity in HSE06", "program": "dft", "known_error": "In our tests of r²SCAN on 200 measured infrared and Raman lines of 41 crystals, half of the frequencies were within 1.6% and nine in ten within 7%, soft ones worst, but no intensity was compared with a measurement; none of those tests was on a magnet."}, "notes": ["In our tests HSE06's electronic permittivity was 5% below the measured one in MnO, and 7 to 25% below PBEsol+U's in four oxides.", "By symmetry, the optical modes are 5Ag + 2B1g + 4B2g + 4B3g, seen in Raman spectra alone; 8B1u + 6B2u + 6B3u, seen in infrared spectra alone; and 4Au, seen in neither.", "Only a few kinds of bond are examined in naming a mode's motion, so it may also stretch others.", "The magnetic order has less symmetry than the atoms, and the modes are averaged over its domains, so any splitting that it causes is left out.", "The lines are at their harmonic, transverse frequencies. Stability away from Γ wasn't calculated. Intensities are areas, averaged over directions and for a mole of the formula as it's written. A relative one has the largest as 100, and is null where symmetry forbids the line. Brackets give the direction of the field that is absorbed. Only the main shares of the kinetic energy are given.", "The remaining notes are on the crystal's structure and ground state.", "r²SCAN can choose the wrong magnetic order, or give one to a crystal that really has none."], "caution": "The crystal's structure or ground state is in some doubt; see the notes after the results.", "structure": {"cell": {"a": 5.672, "b": 5.782, "c": 8.718}, "sites": [["Cu", "4c", 0.25, 0.25, 0.25], ["Ga", "4a", 0, 0, 0], ["Ga", "4e", 0, 0.25, 0.6403], ["O", "8h", 0, 0.0148, 0.2329], ["O", "8i", 0.2354, 0.25, 0.9866]], "relaxed_in": "r²SCAN", "starting_structure": "a calculated one from the Materials Project"}, "values": {"infrared_active_lines": 20, "strongest_line_cm-1": 404, "its_intensity_km_per_mol": 986, "total_intensity_km_per_mol": 4285, "highest_polar_longitudinal_frequency_cm-1": 722, "lines": [{"frequency_cm-1": 114, "symmetry": "B3u (∥ a)", "relative_intensity": 0, "raman_active": false, "kinetic_energy": "Cu 77%, Ga 18%"}, {"frequency_cm-1": 140, "symmetry": "B2u (∥ b)", "relative_intensity": 0, "raman_active": false, "kinetic_energy": "Ga 73%, Cu 21%"}, {"frequency_cm-1": 162, "symmetry": "Au", "relative_intensity": null, "raman_active": false, "kinetic_energy": "Ga 72%, Cu 21%"}, {"frequency_cm-1": 168, "symmetry": "B2u (∥ b)", "relative_intensity": 0, "raman_active": false, "kinetic_energy": "Ga 84%"}, {"frequency_cm-1": 170, "symmetry": "B3u (∥ a)", "relative_intensity": 3, "raman_active": false, "kinetic_energy": "Cu 57%, Ga 29%"}, {"frequency_cm-1": 181, "symmetry": "B1u (∥ c)", "relative_intensity": 0, "raman_active": false, "kinetic_energy": "Cu 58%, Ga 39%"}, {"frequency_cm-1": 189, "symmetry": "Ag", "relative_intensity": null, "raman_active": true, "kinetic_energy": "Ga 76%, O 24%"}, {"frequency_cm-1": 197, "symmetry": "B3g", "relative_intensity": null, "raman_active": true, "kinetic_energy": "Ga 85%"}, {"frequency_cm-1": 201, "symmetry": "B1u (∥ c)", "relative_intensity": 0, "raman_active": false, "kinetic_energy": "Ga 53%, Cu 39%"}, {"frequency_cm-1": 213, "symmetry": "B2g", "relative_intensity": null, "raman_active": true, "kinetic_energy": "Ga 81%, O 19%"}, {"frequency_cm-1": 222, "symmetry": "Au", "relative_intensity": null, "raman_active": false, "kinetic_energy": "Cu 71%, Ga 24%"}, {"frequency_cm-1": 288, "symmetry": "B2g", "relative_intensity": null, "raman_active": true, "kinetic_energy": "O 97%", "motion": "stretches Cu–O"}, {"frequency_cm-1": 289, "symmetry": "B1u (∥ c)", "relative_intensity": 64, "raman_active": false, "kinetic_energy": "O 50%, Ga 42%"}, {"frequency_cm-1": 294, "symmetry": "B3u (∥ a)", "relative_intensity": 8, "raman_active": false, "kinetic_energy": "O 52%, Ga 31%, Cu 17%", "motion": "stretches Cu–O"}, {"frequency_cm-1": 317, "symmetry": "B1g", "relative_intensity": null, "raman_active": true, "kinetic_energy": "O 100%", "motion": "stretches Cu–O"}, {"frequency_cm-1": 317, "symmetry": "B2u (∥ b)", "relative_intensity": 0, "raman_active": false, "kinetic_energy": "Ga 58%, Cu 37%"}, {"frequency_cm-1": 324, "symmetry": "Ag", "relative_intensity": null, "raman_active": true, "kinetic_energy": "O 95%"}, {"frequency_cm-1": 330, "symmetry": "B3g", "relative_intensity": null, "raman_active": true, "kinetic_energy": "O 100%", "motion": "stretches Ga–O"}, {"frequency_cm-1": 337, "symmetry": "B1u (∥ c)", "relative_intensity": 12, "raman_active": false, "kinetic_energy": "Cu 61%, Ga 21%, O 18%"}, {"frequency_cm-1": 350, "symmetry": "B1g", "relative_intensity": null, "raman_active": true, "kinetic_energy": "O 100%", "motion": "stretches Ga–O"}, {"frequency_cm-1": 362, "symmetry": "B3u (∥ a)", "relative_intensity": 15, "raman_active": false, "kinetic_energy": "Ga 57%, O 40%"}, {"frequency_cm-1": 380, "symmetry": "B1u (∥ c)", "relative_intensity": 19, "raman_active": false, "kinetic_energy": "Ga 83%"}, {"frequency_cm-1": 404, "symmetry": "B2u (∥ b)", "relative_intensity": 100, "raman_active": false, "kinetic_energy": "O 77%, Ga 20%", "motion": "stretches Ga–O"}, {"frequency_cm-1": 447, "symmetry": "B2u (∥ b)", "relative_intensity": 12, "raman_active": false, "kinetic_energy": "O 88%", "motion": "stretches Ga–O"}, {"frequency_cm-1": 448, "symmetry": "Ag", "relative_intensity": null, "raman_active": true, "kinetic_energy": "O 85%", "motion": "stretches Ga–O"}, {"frequency_cm-1": 458, "symmetry": "Au", "relative_intensity": null, "raman_active": false, "kinetic_energy": "O 91%", "motion": "stretches Cu–O and Ga–O"}, {"frequency_cm-1": 466, "symmetry": "B3u (∥ a)", "relative_intensity": 68, "raman_active": false, "kinetic_energy": "O 77%, Cu 21%", "motion": "stretches Cu–O"}, {"frequency_cm-1": 482, "symmetry": "B3g", "relative_intensity": null, "raman_active": true, "kinetic_energy": "O 86%", "motion": "stretches Ga–O"}, {"frequency_cm-1": 495, "symmetry": "B2g", "relative_intensity": null, "raman_active": true, "kinetic_energy": "O 89%", "motion": "stretches Ga–O"}, {"frequency_cm-1": 511, "symmetry": "B1u (∥ c)", "relative_intensity": 8, "raman_active": false, "kinetic_energy": "O 96%", "motion": "stretches Ga–O"}, {"frequency_cm-1": 549, "symmetry": "Au", "relative_intensity": null, "raman_active": false, "kinetic_energy": "O 97%"}, {"frequency_cm-1": 570, "symmetry": "B3u (∥ a)", "relative_intensity": 54, "raman_active": false, "kinetic_energy": "O 88%", "motion": "stretches Ga–O"}, {"frequency_cm-1": 577, "symmetry": "B2g", "relative_intensity": null, "raman_active": true, "kinetic_energy": "O 96%", "motion": "stretches Ga–O and Cu–O"}, {"frequency_cm-1": 578, "symmetry": "B2u (∥ b)", "relative_intensity": 41, "raman_active": false, "kinetic_energy": "O 89%", "motion": "stretches Ga–O and Cu–O"}, {"frequency_cm-1": 591, "symmetry": "B3g", "relative_intensity": null, "raman_active": true, "kinetic_energy": "O 99%", "motion": "stretches Ga–O"}, {"frequency_cm-1": 596, "symmetry": "B1u (∥ c)", "relative_intensity": 28, "raman_active": false, "kinetic_energy": "O 91%", "motion": "stretches Ga–O"}, {"frequency_cm-1": 621, "symmetry": "Ag", "relative_intensity": null, "raman_active": true, "kinetic_energy": "O 96%", "motion": "stretches Ga–O and Cu–O"}, {"frequency_cm-1": 709, "symmetry": "B1u (∥ c)", "relative_intensity": 2, "raman_active": false, "kinetic_energy": "O 98%", "motion": "stretches Ga–O"}, {"frequency_cm-1": 725, "symmetry": "Ag", "relative_intensity": null, "raman_active": true, "kinetic_energy": "O 100%", "motion": "stretches Ga–O"}]}, "ground_state": {"method": "r²SCAN", "program": "dft", "energy_above_hull_meV_per_atom": 35, "magnetic_order": "antiferromagnetic"}, "notes_on_the_results": {"notes": ["The Born charges, as means over directions and each element's atoms, are 1.92 for Cu, 3.19 for Ga and −2.07 for O. A line's dipole needn't follow from the mean Born charges, since their principal values run from −2.70 to −1.72 for O.", "The remaining notes are on the crystal's structure and ground state.", "Learned potentials relaxed some other structures of this formula and put them higher, and DFT didn't calculate them, so one may still be lower.", "Without a U, the gap in r²SCAN of a compound with moments on an open d shell can be several times too narrow."]}, "run_times": {"this_property": ["r²SCAN finite-difference Γ-point phonons with their ground state (28 atoms, 96 k-points, spin-polarised): 22 min on 16 vCPUs (AMD EPYC).", "r²SCAN single point with Berry-phase polarisation, 43 runs (28 atoms, 245 k-points, spin-polarised): 5.8 to 14 min each on 16 vCPUs (AMD EPYC), summing to 6.8 h.", "HSE06 single point (28 atoms, 30 k-points, spin-polarised): 1.7 min on 16 vCPUs (AMD EPYC).", "HSE06 DFPT permittivity and Born charges with their ground state (28 atoms, 30 k-points, spin-polarised): 31 min on 32 vCPUs (AMD EPYC).", "Together these used 133 vCPU-hours."]}}